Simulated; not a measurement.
{"formula": "RbTiO(PO4)", "space_group": "Pna2_1", "property": "relaxed structure and ground state", "method": {"name": "PBE+D3", "program": "dft", "in_general": "The crystal is relaxed with density functional theory in a plane-wave PAW code, using PBE+D3, with spin. That is PBE, a GGA functional, with the D3(BJ) correction for dispersion forces. DFT starts from a learned potential's guess (PET-MAD or PET-OMat) where that lies near the starting structure, and from the starting structure too where the guess goes far. A few collinear magnetic orders are tried wherever a moment survives, and the relaxation keeps the starting symmetry unless such an order lowers it. All this is at 0 K, for perfectly ordered crystals, without zero-point energy, spin–orbit coupling or a Hubbard U."}, "structure": {"cell": {"a": 13.021, "b": 6.542, "c": 10.58}, "sites": [["Rb", "4a", 0.1063, 0.191, 0], ["Rb", "4a", 0.1148, 0.7837, 0.2484], ["Ti", "4a", 0.1286, 0.4991, 0.572], ["Ti", "4a", 0.2466, 0.7628, 0.8214], ["P", "4a", 0.0005, 0.3334, 0.3166], ["P", "4a", 0.1798, 0.0034, 0.5643], ["O", "4a", 0.0131, 0.4805, 0.4288], ["O", "4a", 0.0134, 0.5399, 0.6928], ["O", "4a", 0.095, 0.8068, 0.8383], ["O", "4a", 0.098, 0.2001, 0.2961], ["O", "4a", 0.1122, 0.1926, 0.5936], ["O", "4a", 0.1134, 0.8138, 0.5333], ["O", "4a", 0.2206, 0.4594, 0.4347], ["O", "4a", 0.2227, 0.5505, 0.6879], ["O", "4a", 0.2486, 0.4607, 0.1788], ["O", "4a", 0.2478, 0.5441, 0.9492]], "relaxed_in": "PBE+D3", "starting_structure": "a measured one from the Crystallography Open Database", "before_relaxation": {"space_group": "Pna2_1", "cell": {"a": 12.963, "b": 6.503, "c": 10.561}, "sites": [["Rb", "4a", 0.1055, 0.1921, 0], ["Rb", "4a", 0.115, 0.7835, 0.2488], ["Ti", "4a", 0.1271, 0.4997, 0.5745], ["Ti", "4a", 0.2483, 0.768, 0.8231], ["P", "4a", 0.0003, 0.3331, 0.3169], ["P", "4a", 0.1799, 0.0019, 0.5623], ["O", "4a", 0.0145, 0.4791, 0.4286], ["O", "4a", 0.0136, 0.5389, 0.6943], ["O", "4a", 0.0945, 0.8062, 0.8376], ["O", "4a", 0.0981, 0.2018, 0.2952], ["O", "4a", 0.1129, 0.1904, 0.5901], ["O", "4a", 0.1138, 0.8115, 0.5322], ["O", "4a", 0.222, 0.4607, 0.4315], ["O", "4a", 0.2226, 0.5451, 0.6845], ["O", "4a", 0.2479, 0.4579, 0.1743], ["O", "4a", 0.249, 0.5437, 0.9474]]}}, "values": {"volume_Å3_per_atom": 14.08, "density_g_per_cm3": 3.6, "formation_energy_eV_per_atom": -2.645, "band_gap_eV": 3.15, "least_direct_gap_eV": 3.15, "magnetic_order": "none"}, "measured": ["Measured at 293 K: a = 12.963 Å, b = 6.503 Å and c = 10.561 Å (Norberg et al., Acta Crystallographica B, 2003; COD 2103975). The relaxed volume is 1.2% larger. In the measured cell, the relaxed fractional coordinates put every atom within 0.05 Å of its measured place."], "notes_on_the_results": {"notes": ["Relaxed RbTiO(PO₄): space group Pna2_1, 64 atoms in the primitive cell, 14.08 Å³ per atom, 3.60 g/cm³", "Neighbours: Rb1 and Rb2 have 9 O at 2.76 to 3.38 Å [more O from 3.75 Å]. Ti1 and Ti2 have 6 O at 1.77 to 2.14 Å [TiO₆ octahedron, uneven bonds, angles 81 to 101°]. P1 and P2 have 4 O at 1.54 to 1.56 Å. O1, O6 and O10 have 1 P at 1.54 to 1.56 Å, 1 Ti at 1.97 to 2.14 Å (P–O–Ti 131 to 134°) and 2 Rb at 2.76 to 3.26 Å. O2, O4 and O9 have 1 P at 1.55 to 1.56 Å, 1 Ti at 1.99 to 2.08 Å (P–O–Ti 132 to 134°) and 2 Rb (1 at 2.76 to 2.84 and 1 at 3.11 to 3.18 Å). O3 and O5 have 1 P at 1.55 to 1.56 Å, 1 Ti at 2.00 to 2.03 Å (P–O–Ti 133 to 135°) and 1 Rb at 3.04 to 3.38 Å. O7 has 2 Ti at 1.81 and 1.90 Å (139° apart) and 2 Rb at 2.80 and 3.21 Å. O8 has 2 Ti at 1.77 and 2.01 Å (137° apart) and 2 Rb at 2.82 and 3.12 Å. The shortest Rb–P distance is 3.38 Å, Ti–Ti 3.47 Å, Rb–Ti 3.70 Å and Rb–Rb 3.74 Å.", "Formation energy: −2.645 eV per atom, from bcc Rb (space group Im-3m), ω-Ti (space group P6/mmm; PBE+D3 puts this form 15 meV per atom lower than hcp Ti), black P (space group Cmce; measured enthalpies start from red P or else from white P, which lies higher) and O₂ molecules.", "Magnetism: no moments survive from a start with parallel spins.", "Band gap (PBE+D3): 3.15 eV, direct, at Γ. The conduction bands are as low at the zone-boundary point k = (0, 0.5, 0.5), to within 0.01 eV. Here k is in the reciprocal axes of the conventional cell."]}, "run_times": {"this_calculation": ["The learned potential PET-MAD, first guess at the structure, which DFT may not use (64 atoms): 24 s on 4 vCPUs (Intel Xeon).", "PBE+D3 single point, 2 runs (64 atoms): 20 s (12 k-points, spin-polarised) and 42 s (54 k-points) on 16 vCPUs (AMD EPYC).", "PBE+D3 relaxation (64 atoms, 12 k-points, 7 steps): 22 s on 16 vCPUs (AMD EPYC).", "PBE+D3 single point with band energies, 3 runs (64 atoms, 12 k-points): from 19 s (bands at 10 k-points) to 48 s (bands at 39 k-points) on 16 vCPUs, summing to 1.7 min.", "s-dftd3, D3 dispersion energies at several volumes (64 atoms): 1 s on 4 vCPUs (Intel Xeon).", "Together these used 51 vCPU-minutes."]}}